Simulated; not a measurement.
{"formula": "LiPdH2F8", "space_group": "P-1", "property": "a calculation that gave no result", "of": {"calculation": "magnetocrystalline anisotropy", "settings": {"functional": "r2SCAN", "self-consistent": false}}, "method": {"name": "magnetocrystalline anisotropy, for the crystal as relaxed in r²SCAN+rVV10", "program": "dft"}, "notes": ["The remaining notes are on the crystal's structure and ground state.", "Without a U, the gap in r²SCAN+rVV10 of a compound with moments on an open d shell can be several times too narrow.", "r²SCAN+rVV10 can choose the wrong magnetic order, or give one to a crystal that really has none."], "caution": "The crystal's structure or ground state is in some doubt; see the notes after the results.", "structure": {"cell": {"a": 4.465, "b": 4.8, "c": 6.017, "alpha": 81.35, "beta": 89.01, "gamma": 89.14}, "sites": [["Li", "1a", 0, 0, 0], ["Pd", "1b", 0, 0, 0.5], ["H", "2i", 0.2534, 0.4961, 0.8522], ["F", "2i", 0.2344, 0.8225, 0.7463], ["F", "2i", 0.2329, 0.8602, 0.2786], ["F", "2i", 0.2346, 0.3192, 0.474], ["F", "2i", 0.2587, 0.3233, 0.9528]], "relaxed_in": "r²SCAN+rVV10", "starting_structure": "a calculated one from the Alexandria database"}, "ground_state": {"method": "r²SCAN+rVV10", "program": "dft", "energy_above_hull_meV_per_atom": 27, "magnetic_order": "ferromagnetic", "kind_of_order_is_decided_in_this_method": false}, "notes_on_the_results": {"notes": ["The anisotropy is not settled, since spin–orbit coupling cants the spins or mixes the levels too strongly for second variation to hold. Second variation gives K = 0.285 MJ/m³, which isn't given as a value. Spin–orbit coupling is added to the collinear state by second variation. In r²SCAN the spin moments within atomic spheres are Pd 0.35, F2 0.09, F3 0.17 μB. The net spin moment gives μ₀M = 0.09 T. Without spin–orbit coupling, and on a rough k-mesh, the gap is about 0.2 eV. The finest k-mesh has 1,008 points, with 80 empty bands and a smearing of 0.05 eV.", "The remaining notes are on the crystal's structure and ground state.", "The magnetic order is undecided, since the lowest states are too close to rank with confidence."]}, "run_times": {"this_calculation": ["r²SCAN single point with force-theorem magnetic anisotropy, 2 runs (12 atoms, 126 k-points, spin-polarised): 34 s and 93 s (1,008-point k-mesh for the non-self-consistent bands) on 16 vCPUs (Intel Xeon).", "pymatgen, Ewald sums of magnetic dipoles: 1 s on 4 vCPUs (Intel Xeon).", "Together these used 34 vCPU-minutes."]}}